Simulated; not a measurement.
{"formula": "TbMnO3", "space_group": "Pnma", "property": "the optical frequencies, with the atoms that move in each", "method": {"name": "lattice dynamics at Γ, starting from the crystal as relaxed in SCAN", "program": "VASP 6.6.1", "run_in": "SCAN", "as_run": ["VASP calculated the vibrations at Γ from displacements in SCAN, for the relaxed crystal, in its magnetic order and averaged over that order's domains."], "in_general": "The harmonic frequencies at the zone centre of the primitive cell are calculated in the ground state's own method and magnetic order, for a metal or an insulator. They leave out the longitudinal shift, anharmonicity and the rest of the zone, so they can't show that a crystal is stable. Against 15 or more crystals' measurements, r²SCAN's and HSE06's highest frequency was typically 2 or 3% off, more if soft. Our DFT code gives the force constants, or VASP the forces on displaced atoms, from which our own scripts take them. The scripts impose the crystal's symmetry and the acoustic sum rule, and find the modes.", "caveats": ["Our PAW files hold the 4f electrons of Tb in the core, as those of a trivalent ion, so its 4f moments and levels are left out unless a method treats that shell by name."]}, "notes": ["VASP calculated the vibrations at Γ from displacements in SCAN, for the relaxed crystal, in its magnetic order and averaged over that order's domains."], "values": {"lowest_optical_vibration_at_Γ_in_cm⁻¹": 81, "highest_vibration_at_Γ_without_the_longitudinal_shift_in_cm⁻¹": 645}, "structure": {"cell": {"a": 5.819, "b": 7.368, "c": 5.249}, "sites": [["Tb", "4c", 0.0828, 0.25, 0.4822], ["Mn", "4a", 0, 0, 0], ["O", "4c", 0.4652, 0.25, 0.611], ["O", "8d", 0.1721, 0.5534, 0.703]], "relaxed_in": "SCAN", "starting_structure": "a measured one from the Crystallography Open Database"}, "notes_on_the_results": {"notes": ["Optical vibrations at Γ in cm⁻¹, each with the element that has the largest share of its kinetic energy: 81 (82% Tb), 93 (76% Tb), 112 (98% Tb), 112 (97% Tb), 114 (73% Tb), 136 (98% Tb), 138 (95% Tb), 158 (94% Tb), 163 (99% Tb), 166 (47% Mn), 167 (56% Mn), 178 (36% Tb), 180 (67% Mn), 192 (74% Mn), 199 (54% Mn), 214 (66% Mn), 249 (47% O), 254 (63% Mn), 269 (59% Mn), 274 (98% O), 282 (96% O), 284 (46% O), 306 (57% O), 314 (99% O), 314 (99% O), 320 (88% O), 322 (67% O), 324 (99% O), 324 (93% O), 330 (98% O), 331 (54% O), 339 (98% O), 351 (51% Mn), 361 (99% O), 375 (72% O), 376 (98% O), 392 (85% O), 396 (76% Mn), 451 (100% O), 465 (100% O), 470 (85% O), 476 (100% O), 497 (100% O), 497 (96% O), 507 (100% O), 512 (67% O), 523 (98% O), 526 (75% O), 531 (100% O), 531 (69% O), 562 (76% O), 570 (77% O), 578 (88% O), 587 (89% O), 600 (100% O), 637 (100% O), 645 (98% O). In a polar crystal these are the transverse frequencies.", "Each element's frequency in cm⁻¹, if one of its atoms moved in every primitive cell, all in step, with the other atoms held, as a root mean square over sites and directions: Tb 146, Mn 313 and O 434. The root mean square of all the frequencies at Γ, with the three acoustic ones as zero, is 370 cm⁻¹."]}, "run_times": {"this_calculation": ["VASP, SCAN forces in one displaced cell for Γ phonons, 34 runs (40 atoms, 48 k-points, spin-polarised): 26 to 87 min each on 16 vCPUs, summing to 26 h."]}}